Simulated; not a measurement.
{"formula": "Ag2ZnSiTe4", "space_group": "I-4", "property": "surface energy and band edges", "of": {"face": "(1 1 0)", "terminations": ["AgSiTe2, with Te at 2.07 Å beneath it as cut", "Te, with AgZn at 0.16 Å beneath it as cut"]}, "method": {"name": "r²SCAN+rVV10 on a slab", "program": "dft"}, "notes": ["The cut breaks 3.8 Ag–Te (2.75 to 2.79 Å), 1.9 Si–Te (2.53 Å) and 1.9 Zn–Te (2.63 Å) bonds per nm², for the two new faces together.", "The slab's two sides differ, so its energy and stress are their means, and any pair of numbers is in the order of the terminations.", "The slab is bare and stoichiometric. A learned potential (PET-OMat) chose its cut.", "The values leave out spin–orbit coupling.", "The remaining notes are on the crystal's structure and ground state.", "r²SCAN+rVV10 puts Cu's and Ag's filled d levels too high, so such a compound's gap is typically 0.6 to 1.1 eV too narrow, and can close.", "With spin–orbit coupling a gap in r²SCAN+rVV10 is usually too narrow, so it needn't be nearer the real one than the gap without."], "caution": "Some of these results are doubtful; see the notes after them.", "structure": {"cell": {"a": 6.303, "c": 11.816}, "sites": [["Ag", "2a", 0, 0, 0], ["Ag", "2c", 0, 0.5, 0.25], ["Zn", "2b", 0, 0, 0.5], ["Si", "2d", 0, 0.5, 0.75], ["Te", "8g", 0.2243, 0.2593, 0.6269]], "relaxed_in": "r²SCAN+rVV10", "starting_structure": "a calculated one, made by putting other elements into a structure from the Materials Project or the Crystallography Open Database and relaxing it with the learned potential PET-OMat", "slab": {"atoms": 40, "thickness_A": 22.3, "surface_cell": {"a": 7.4, "b": 7.4, "gamma": 105.9}}}, "values": {"mean_surface_energy_J_per_m2": null, "ionisation_energy_eV": null, "electron_affinity_eV": null}, "ground_state": {"method": "r²SCAN+rVV10", "program": "dft", "energy_above_hull_meV_per_atom": 1, "magnetic_order": "none"}, "notes_on_the_results": {"notes": ["As cut, the slab has an electric field inside, from a polar cut or from charge that passes between its sides, and it wasn't relaxed. Another termination of this face needn't have one. Such a field tilts a slab's levels, and makes its energy depend on its thickness. So its figures are unreliable, and none is given as a value."], "on_the_method": {"known_error": "None applies, since it gives no value."}}, "run_times": {"this_property": ["The learned potential PET-OMat, first guess at the structure, which DFT may not use (8 atoms): 7 s on 4 vCPUs (Intel Xeon).", "The learned potential PET-OMat, screening and relaxations of candidate slabs, 5 runs (at most 128 atoms): from 52 s (1 face) to 8.8 min (14 faces) on 16 vCPUs, summing to 13 min.", "r²SCAN+rVV10 single point, 28 runs: from 16 s (16 atoms, 30 k-points) to 8.1 min (64 atoms, 40 k-points, cell with vacuum) on 16 vCPUs, summing to 56 min.", "r²SCAN+rVV10 single point, 10 runs: from 10 s (8 atoms, 54 k-points) to 3.5 min (8 atoms, 891 k-points) on 4 vCPUs, summing to 6.5 min.", "r²SCAN+rVV10 relaxation in a fixed cell, 4 runs (cell with vacuum): from 53 s (40 atoms, 6 k-points, 8 steps) to 2.5 min (80 atoms, 4 k-points, 7 steps) on 16 vCPUs (AMD EPYC), summing to 5.8 min.", "r²SCAN+rVV10 single point with band energies, 2 runs (cell with vacuum): 1.7 min (40 atoms, 9 k-points, bands at 20 k-points) and 7.1 min (80 atoms, 6 k-points, bands at 14 k-points) on 16 vCPUs (AMD EPYC).", "r²SCAN+rVV10 single point with band energies, 2 runs (8 atoms, bands at 1 k-point): 9 s (32 k-points) and 12 s (75 k-points) on 4 vCPUs (AMD EPYC).", "HSE06 single point with band energies (8 atoms, 75 k-points, bands at 4 k-points): 33 s on 16 vCPUs (AMD EPYC).", "HSE06 single point (24 atoms, 4 k-points, cell with vacuum): 7.8 min on 16 vCPUs (Intel Xeon).", "Together these used 25 vCPU-hours.", "These runs were for 9 cuts of its faces together."]}}